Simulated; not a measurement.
{"title": "Selective deposition: Ru(EtCp)₂ [bis(ethylcyclopentadienyl)ruthenium] on a layer of the inhibitor pyridine on amorphous TiO₂ with 4.1 OH per nm²", "layer": {"each_molecule_binds_by": "pyridine + H* → C₅H₆N*", "molecules_in_the_full_cell": 2, "molecules_per_nm2": 1.4, "note": "The layer is taken as given here, whether or not it would form and last at a process's temperature. Its groups differ in their H atoms, and by their shortest bonds the cell has 1 C₅H₆N and 1 C₅H₅N."}, "notation": "A star marks what is bound to the surface, and an inhibitor's group is written as its formula in square brackets.", "series": [{"series": "Selective deposition: Ru(EtCp)₂ [bis(ethylcyclopentadienyl)ruthenium] on a layer of pyridine on each surface", "what_changes": "the surface"}, {"series": "Selective deposition: each precursor on a layer of pyridine on amorphous TiO₂ with 4.1 OH per nm²", "what_changes": "the precursor"}, {"series": "Selective deposition: Ru(EtCp)₂ [bis(ethylcyclopentadienyl)ruthenium] on a layer of each inhibitor on amorphous TiO₂ with 4.1 OH per nm²", "what_changes": "the inhibitor"}], "method": {"slab": "The slab is a free film of fixed area, which a learned potential quenched from the melt and r²SCAN+rVV10 relaxed. Its lower part is held, and its back is bare. r²SCAN+rVV10 chose the places of three split water molecules on top, and found none of the potential's annealed forms lower. Learned potentials proposed the layer's packing. For this record DFT relaxed all but the 47 held atoms of the slab's 139 (Ti₃₆C₁₀H₁₆N₂O₇₅), in a periodic cell of 13.00 by 13.00 Å at 120° (1.46 nm²) that is 30 Å high. Those atoms and that height are the full layer's.", "dft": "Plane-wave PAW DFT, with a cutoff of 540 eV (around which the plane waves fade out), the Γ point alone, Gaussian smearing of 0.01 eV and a dipole correction. Each gas is one molecule in a box, at the same cutoff. Structures were converged on r²SCAN+rVV10's own forces, to 0.05 eV/Å, or at worst 0.1, unless a doubt says otherwise, by our optimiser, in which a learned potential only chooses the next point. Each energy is then a single point with a search for lower electronic states, magnetic ones included. The values in HSE06-D3(BJ), optB88-vdW and rev-vdW-DF2 are such single points on r²SCAN+rVV10's structures, and not those methods' own minima or saddles.", "search": "The structures were proposed by the potential PET-MAD (PET-MAD-S 1.6, learned from r²SCAN without spin), with D3(BJ) added. For binding, the whole precursor was dropped on the layer from up to 32 starts, and the lowest were briefly annealed with the layer. A reaction's own start counts as bound too, unless the potential's way in to it has a hump that would hinder it. A lower start behind such a hump is noted, or listed as a reaction if it binds by over 1.8 eV. Each search's energies count from the lowest, in DFT, of a few forms of the layer alone, among them any lower one that it had itself made. These reactions were searched, unless a note says otherwise: the sort that is fastest on the clean face and up to two others, at the roomiest places that the layer leaves, and the likeliest of a few sorts of attack on the inhibitor. For each, the precursor was lowered into the layer from up to 32 starts, held with its bonds half made, and annealed. The lowest structures were climbed to saddles, or scanned along those bonds. Where the top was low, the precursor was also drawn back out by stages, to look for a higher point on its way in. DFT then converged the best path's top and its products, but didn't follow the path between them. A saddle has a negative curvature in DFT along the reacting bonds, and may have soft unstable motions besides. Where none was reached, the top is a structure that springs held, without the springs' energy, which can lie above or below the true saddle. Where the way in has a top too, the values are for the one whose free energy at 500 K is estimated to be higher, and each rate takes whichever is higher by its own method and temperature. A second learned potential also annealed some of the best structures, and its structure is used where DFT found that clearly lower. A lower pose or path, or another reaction altogether, may exist.", "states": "All of these are r²SCAN+rVV10's, unless a key names another method. An atom's number is its place in the cell, and a bonded neighbour is any atom within about 1.3 times the sum of the covalent radii, which at a saddle can be a mere contact. Energies count from the surface before the step, with any arriving gas far away. A slab's gap and edges are those of the whole thin slab at its k-points, surface states and underside included, so they aren't the material's own. The dipole is the whole cell's, and is positive where its positive end is on top. The room above a site is the mean distance to the inhibitors' nearest heavy atom from points 1.5, 3 and 4.5 Å above it, each counted up to 6 Å. Positions are those of the precursor and the atoms that hold it, with the vacuum along +z.", "rates": "Rates are by transition-state theory, from each named method's energies on r²SCAN+rVV10's structures, with a value for each temperature. The spread is the range of the methods' logarithms. rev-vdW-DF2 and optB88-vdW are close kin, so their agreement shows little. Gases are ideal, with their translation, rigid rotation, symmetry number and spin. Calculated vibrations are r²SCAN+rVV10's harmonic ones, of the whole molecule and of the surface's light atoms that it engages. A small imaginary one counts as real, and any under 50 cm⁻¹ is raised to that. Estimated vibrations come from a rule of ours, which turns a gas's rigid motions into soft vibrations and is fitted to calculated ones, so their prefactors are only typical ones. On 919 calculated states, most of them outside that fit, it misses the free energy's thermal part by 12% on average (about 13-fold in a rate at 280 °C), and by far more with bulky ligands, so it's shifted to match a like calculated state where there is one. For a bulky precursor that is bonded or reacting on an insulator's layer, that shift instead comes from fits of ours to how tightly its structure is held, made on about 4,000 calculated states. With each face left out in turn, they miss those states' thermal part by 5% on average (about threefold in a rate at 250 °C). They're less sure in the most crowded states, and at a top that is no saddle. Every site is taken to cover 0.2 nm², to match the calculated one, to ignore its neighbours and to trap each molecule that strikes it while it's empty. Desorption follows from that by detailed balance. “At once” marks a constant over kT/h, about 10¹³ s⁻¹, where this theory fails and no spread is given. A reaction's rate is how fast an unreacted site is converted for good, if that were its only reaction. A product can fall back until its by-product leaves, or until a further step uses it up, which is assumed to take a second. Only the time that a site spends unreacted is counted, so a rate can exceed that step's. The rate includes the wait for a molecule, so it can't exceed the collisions, and methods that all reach that limit may still differ on the barrier. Tunnelling, other conformers and a weakly bound molecule's free gliding are left out, so the spread isn't the whole error. These are single steps on an ideal face, and not rates of growth."}, "known_errors": ["This method's transition states missed our check against measurements: r²SCAN+rVV10 put 18 of 19, mostly of small molecules on silicon and metals, lower against the gas than experiments do, and was off by 0.38 eV on average (76% of their mean size, or 3.7 decades in a rate at 250 °C), and rev-vdW-DF2 by 0.30 eV (59%). A second check judged r²SCAN+rVV10's mean errors by pass marks that we fixed beforehand. Its measurements are mostly of small molecules, and its desorptions mostly of weakly bound ones, near 200 K. The 55 free-energy barriers to desorption from metals were 22% off, mostly too high, which passes, but is no better than guessing one value for all (rev-vdW-DF2 was 30% off, mostly too low, and misses). Without Au and Ag r²SCAN+rVV10's error is 32%, which would miss. The 31 on bare oxides and graphite were 18% off, which passes (rev-vdW-DF2 was 29% off, and misses). The 20 prefactors of desorption were 1.5 decades off, mostly too high, which only just passes, but is no better than guessing one value for all. The 16 free-energy barriers to a first reaction on metals were 26% off, mostly too low, which misses (rev-vdW-DF2 was 26% off, mostly too low, and misses). The 14 free-energy barriers to a layer's decomposition on metals were 51% off, mostly too high, which misses, and is no better than guessing one value for all (rev-vdW-DF2 was 50% off, and misses). The worst was four times too high, in a perfect layer that left its fragments no free site, and 3 more layers gave no value. The 10 chances that a precursor reacts at a collision were 4.2 decades off, too high in 8, which misses, and is no better than guessing one value for all (rev-vdW-DF2 was 4.0 decades off, too high in 8, and misses). About half of those references are our estimates from the dose that saturates a face, whereas the calculation is for its best site. The 12 chances that H₂ or CH₄ reacts at a collision with a metal were 1.6 decades off, too high in 12, which passes (rev-vdW-DF2 was 1.0 decades off, too high in 10, and passes). The 43 full layers' densities were 27% off, which misses. On metals the outcome was right for 42 of 43 molecules that react on heating, and 18 of 27 that leave whole, which misses. Another 5 of its slowest cases hadn't ended. No rate was checked for a precursor of Mo, Ru or Hf, on a native oxide, or for any precursor on a layer.", "The layer is one packing in a small periodic cell, on an ideal slab, and a missing molecule repeats in every cell. A real layer has a range of gaps, and boundaries and dirt, and can spread aside to make room. A co-reactant can also change it, as by hydrolysing a silane's remaining ligands. So these numbers don't say whether a real film grows. No barrier in a layer has been checked against a measurement.", "Forty cases on layers were searched again, from another seed and with twice the effort. In r²SCAN+rVV10, 76 bound states moved by 0.06 eV on average (5% of the binding), and three were lower by 0.2 to 0.9 eV. 126 reactions' tops moved by 0.15 eV (13% of their mean distance from the gas's level): 12 were lower by 0.2 to 1.3 eV, and 14 higher by 0.2 to 1.0. So the fastest rate at 250 °C moved over a hundredfold on 17 of 75 faces. Both searches share their potentials and their rules for sites, and can miss the same path.", "Outside the rates, energies are electronic ones, extrapolated to no smearing, with no zero-point, thermal or entropy terms and no spin–orbit coupling. They hold for this slab and coverage, and the slab's size wasn't varied for this case.", "These are calculated steps on ideal slabs, and no forecast of whether or where a film grows, even where the methods agree. A rule that we built on such steps called 22 of 50 published cases of selective deposition rightly (44%), where always saying “no selectivity” gets 25."], "on_the_full_layer": {"the_layer_alone": {"room_above_the_roomiest_site_Å": 5.6, "gap_eV": {"r²SCAN+rVV10": 3.21, "HSE06-D3(BJ)": 4.38}, "band_edges_from_the_vacuum_eV": {"r²SCAN+rVV10": {"highest_filled": -6.57, "lowest_empty": -3.36}, "HSE06-D3(BJ)": {"highest_filled": -7.27, "lowest_empty": -2.89}}, "dipole_e_Å": 1.32}, "binding": {"value": {"quantity": "adsorption energy of the whole precursor, which is negative where it binds", "eV": {"r²SCAN+rVV10": -0.98, "HSE06-D3(BJ)": -1.13, "optB88-vdW": -1.2, "rev-vdW-DF2": -0.82}, "agreement": "The slab's 4 methods with dispersion agree on the sign, and span 0.38 eV, or 39% of r²SCAN+rVV10's value."}, "held_by": "no bond or hydrogen bond, going by distances", "shortest_distances_Å": {"its Ru to the face's H": 2.73}, "height_of_its_Ru_above_the_undisturbed_layer's_highest_heavy_atom_Å": 1.0, "bader_charge_of_the_bound_molecule_e": 0.03, "notes_on_the_results": {"doubts": ["The search met a form of the layer that lies 0.22 eV below the one that it was given, and its energies count from that."]}}, "reactions": [{"sort": "exchange of its EtCp with the face's O–H", "equation": "O–H* + Ru(EtCp)₂ → O–Ru(EtCp)* + EtCpH", "outcome": "DFT converged a saddle, which in the learned potential leads from the whole precursor to the products. On the way in between the inhibitors, the potential found no hump that lay above both its own top of the reaction and a level 1.1 eV under the gas.", "values": [{"quantity": "energy of the saddle, from the layer and the gas apart", "eV": {"r²SCAN+rVV10": 1.32, "HSE06-D3(BJ)": 1.53, "optB88-vdW": 0.98, "rev-vdW-DF2": 1.46}, "agreement": "The slab's 4 methods with dispersion agree on the sign, and span 0.55 eV, or 42% of r²SCAN+rVV10's value."}, {"quantity": "barrier, from the bound precursor to the saddle", "eV": {"r²SCAN+rVV10": 2.3, "HSE06-D3(BJ)": 2.66, "optB88-vdW": 2.17, "rev-vdW-DF2": 2.29}, "agreement": "The slab's 4 methods with dispersion span 0.49 eV, or 21% of r²SCAN+rVV10's value."}, {"quantity": "that top less the same reaction's on the clean face, each from its own reactants apart, in its own cell and at its own best site, which needn't be the same one", "eV": {"r²SCAN+rVV10": 0.92, "HSE06-D3(BJ)": 1.19, "optB88-vdW": 0.95, "rev-vdW-DF2": 1.01}, "agreement": "The slab's 4 methods with dispersion agree on the sign, and span 0.27 eV, or 29% of r²SCAN+rVV10's value."}, {"quantity": "reaction energy with all the products on the surface, from the layer and the gas apart", "eV": {"r²SCAN+rVV10": 0.58, "HSE06-D3(BJ)": 0.84, "optB88-vdW": 0.19, "rev-vdW-DF2": 0.7}, "agreement": "The slab's 4 methods with dispersion agree on the sign, and span 0.65 eV, or 112% of r²SCAN+rVV10's value."}, {"quantity": "reaction energy with its last product in the gas, from the layer and the gas apart", "eV": {"r²SCAN+rVV10": 1.49, "HSE06-D3(BJ)": 1.62, "optB88-vdW": 1.27, "rev-vdW-DF2": 1.58}, "agreement": "The slab's 4 methods with dispersion agree on the sign, and span 0.35 eV, or 23% of r²SCAN+rVV10's value."}], "states": [{"state": "the reaction's top", "energy_eV": 1.32, "lengths_Å": {"H115–C141": 1.36, "Ru140–O114": 2.09, "O114–H115": 1.26, "Ru140–C141": 2.98, "Ru140–C142": 3.08, "Ru140–C145": 2.54, "Ru140–C146": 2.16, "Ru140–C147": 2.37}, "height_of_its_Ru_above_the_undisturbed_layer's_highest_heavy_atom_Å": 0.0, "other_changes_among_the_surface's_own_bonds": "H128–N132 formed, and O11–Ti79 and O114–H128 parted", "bonded_neighbours_Å": {"O114": "Ti100 1.84, Ru140 2.09", "H115": "C141 1.36", "Ru140": "O114 2.09, 8 C at 2.10 to 2.54", "C141": "H148 1.09, H115 1.36, C142 1.43, C147 1.48"}, "bader_charges_e": {"O114": -1.1, "H115": 0.41, "Ru140": 0.82, "C141": -0.18}, "gap_eV": {"r²SCAN+rVV10": 0.82, "HSE06-D3(BJ)": 1.73}, "dipole_e_Å": 1.65}, {"state": "the products on the surface", "energy_eV": 0.58, "lengths_Å": {"H115–C141": 1.09, "Ru140–O114": 2.09, "O114–H115": 2.29, "Ru140–C141": 2.77, "Ru140–C142": 2.37, "Ru140–C145": 2.2, "Ru140–C146": 2.13, "Ru140–C147": 2.22}, "height_of_its_Ru_above_the_undisturbed_layer's_highest_heavy_atom_Å": 0.0, "other_changes_among_the_surface's_own_bonds": "H128–N132 formed, and O11–Ti79 and O114–H128 parted", "bonded_neighbours_Å": {"O114": "Ti100 1.74, Ru140 2.09", "H115": "C141 1.09", "Ru140": "O114 2.09, 9 C at 2.13 to 2.37", "C141": "H115 1.09, H148 1.10, C147 1.51, C142 1.51"}, "bader_charges_e": {"O114": -1.05, "H115": 0.05, "Ru140": 0.91, "C141": 0.06}, "gap_eV": {"r²SCAN+rVV10": 1.44, "HSE06-D3(BJ)": 2.4}, "dipole_e_Å": 2.22}, {"state": "the surface without what leaves", "energy_eV": 1.49, "lengths_Å": {"Ru140–O114": 1.96}, "height_of_its_Ru_above_the_undisturbed_layer's_highest_heavy_atom_Å": -1.2, "other_changes_among_the_surface's_own_bonds": "H128–N132 formed, and O11–Ti79 and O114–H128 parted", "bonded_neighbours_Å": {"O114": "Ti100 1.79, Ru140 1.96", "Ru140": "O114 1.96, O89 2.10, C163 2.11, C157 2.12, C162 2.12, C158 2.14, C161 2.19"}, "bader_charges_e": {"O114": -1.05, "Ru140": 0.83}, "gap_eV": {"r²SCAN+rVV10": 1.27, "HSE06-D3(BJ)": 2.29}, "dipole_e_Å": 1.6}], "positions_Å": {"the reaction's top": "Ti100 -0.29 8.28 15.38; O114 -0.91 8.79 17.04; H115 -2.11 8.48 17.25; Ru140 -0.58 9.39 19.02; C141 -3.21 8.43 18.03; C142 -2.82 7.29 18.81; C143 -3.11 5.87 18.46; C144 -4.60 5.58 18.71; C145 -2.23 7.73 20.00; C146 -2.42 9.15 20.12; C147 -2.93 9.60 18.88; H148 -4.06 8.38 17.34; H149 -2.88 5.67 17.41; H150 -2.50 5.21 19.08; H151 -4.83 4.54 18.48; H152 -5.22 6.21 18.07; H153 -4.86 5.79 19.75; H154 -1.83 7.08 20.77; H155 -2.38 9.71 21.04; H156 -3.30 10.60 18.70; C157 0.35 10.20 20.80; C158 1.21 9.21 20.25; C159 1.71 7.99 20.96; C160 3.21 8.08 21.26; C161 1.57 9.62 18.93; C162 0.89 10.85 18.65; C163 0.13 11.21 19.81; H164 -0.09 10.16 21.79; H165 1.15 7.85 21.88; H166 1.52 7.11 20.33; H167 3.43 8.96 21.87; H168 3.79 8.16 20.33; H169 3.56 7.19 21.79; H170 2.23 9.07 18.27; H171 0.94 11.42 17.73; H172 -0.48 12.09 19.92"}, "notes_on_the_results": {"doubts": ["The search met a form of the layer that lies 0.22 eV below the one that it was given, and its energies count from that."]}}, {"sort": "an attack at the inhibitor's own N–H", "equation": "[C₅H₅N]H* + Ru(EtCp)₂ → [C₅H₅N]Ru(EtCp)* + EtCpH", "outcome": "DFT converged a saddle, which in the learned potential leads from the whole precursor to the products. On the way in between the inhibitors, the potential found no hump that lay above both its own top of the reaction and a level 1.1 eV under the gas.", "values": [{"quantity": "energy of the saddle, from the layer and the gas apart", "eV": {"r²SCAN+rVV10": 1.65, "HSE06-D3(BJ)": 1.83, "optB88-vdW": 1.38, "rev-vdW-DF2": 1.76}, "agreement": "The slab's 4 methods with dispersion agree on the sign, and span 0.45 eV, or 27% of r²SCAN+rVV10's value."}, {"quantity": "barrier, from the bound precursor to the saddle", "eV": {"r²SCAN+rVV10": 2.63, "HSE06-D3(BJ)": 2.96, "optB88-vdW": 2.58, "rev-vdW-DF2": 2.59}, "agreement": "The slab's 4 methods with dispersion span 0.38 eV, or 14% of r²SCAN+rVV10's value."}, {"quantity": "reaction energy with all the products on the surface, from the layer and the gas apart", "eV": {"r²SCAN+rVV10": -0.02, "HSE06-D3(BJ)": 0.03, "optB88-vdW": -0.24, "rev-vdW-DF2": 0.12}, "agreement": "The slab's 4 methods with dispersion disagree on the sign, and span 0.36 eV."}, {"quantity": "reaction energy with its last product in the gas, from the layer and the gas apart", "eV": {"r²SCAN+rVV10": 0.57, "HSE06-D3(BJ)": 0.71, "optB88-vdW": 0.5, "rev-vdW-DF2": 0.8}, "agreement": "The slab's 4 methods with dispersion agree on the sign, and span 0.30 eV, or 53% of r²SCAN+rVV10's value."}], "states": [{"state": "the reaction's top", "energy_eV": 1.65, "lengths_Å": {"H116–C141": 1.33, "Ru140–N120": 2.22, "N120–H116": 1.35, "Ru140–C141": 3.08, "Ru140–C142": 3.17, "Ru140–C145": 2.55, "Ru140–C146": 2.18, "Ru140–C147": 2.45}, "height_of_its_Ru_above_the_undisturbed_layer's_highest_heavy_atom_Å": 0.0, "bonded_neighbours_Å": {"H116": "C141 1.33, N120 1.35", "N120": "H116 1.35, C119 1.37, C121 1.37, Ru140 2.22", "Ru140": "8 C at 2.13 to 2.45, N120 2.22", "C141": "H148 1.08, H116 1.33, C142 1.43, C147 1.47"}, "bader_charges_e": {"H116": 0.36, "N120": -1.27, "Ru140": 0.78, "C141": -0.16}, "gap_eV": {"r²SCAN+rVV10": 2.12, "HSE06-D3(BJ)": 3.04}, "dipole_e_Å": 2.01}, {"state": "the products on the surface", "energy_eV": -0.02, "lengths_Å": {"H116–C141": 1.09, "Ru140–N120": 2.13, "N120–H116": 2.44, "Ru140–C141": 2.8, "Ru140–C142": 2.34, "Ru140–C145": 2.18, "Ru140–C146": 2.15, "Ru140–C147": 2.25}, "height_of_its_Ru_above_the_undisturbed_layer's_highest_heavy_atom_Å": 0.4, "bonded_neighbours_Å": {"H116": "C141 1.09", "N120": "C121 1.34, C119 1.35, Ru140 2.13", "Ru140": "N120 2.13, 9 C at 2.15 to 2.34", "C141": "H116 1.09, H148 1.10, C147 1.51, C142 1.52"}, "bader_charges_e": {"H116": 0.04, "N120": -1.28, "Ru140": 0.83, "C141": 0.06}, "gap_eV": {"r²SCAN+rVV10": 2.45, "HSE06-D3(BJ)": 3.51}, "dipole_e_Å": 2.2}, {"state": "the surface without what leaves", "energy_eV": 0.57, "lengths_Å": {"Ru140–N120": 2.13}, "height_of_its_Ru_above_the_undisturbed_layer's_highest_heavy_atom_Å": -1.7, "bonded_neighbours_Å": {"N120": "C121 1.34, C119 1.35, Ru140 2.13", "Ru140": "N120 2.13, C161 2.13, C162 2.15, C158 2.16, C163 2.16, C157 2.18, O81 2.16, O24 2.16"}, "bader_charges_e": {"N120": -1.29, "Ru140": 0.92}, "gap_eV": {"r²SCAN+rVV10": 1.45, "HSE06-D3(BJ)": 2.55}, "dipole_e_Å": 1.39}], "notes_on_the_results": {"doubts": ["The search met a form of the layer that lies 0.22 eV below the one that it was given, and its energies count from that."]}}], "not_searched": ["The clean face's reaction Ru(EtCp)₂ → Ru(EtCp)* + EtCp* wasn't searched here."], "rates": {"celsius": [150, 250, 350], "gas_pressure_Pa": 10, "log10_collisions_with_a_site_per_second": [4.2, 4.1, 4.1], "the_whole_molecule": {"vibrations": "estimated", "entropy_of_adsorption_J_per_mol_K_at_250_C_and_1_bar": -198, "desorption": {"log10_prefactor_per_second_at_250_C": 18.2, "arrhenius_activation_energy_eV_at_250_C": {"r²SCAN+rVV10": 0.87, "rev-vdW-DF2": 0.71, "optB88-vdW": 1.08, "HSE06-D3(BJ)": 1.01}, "log10_rate_constant_per_second": {"r²SCAN+rVV10": [7.9, 9.9, 11.2], "rev-vdW-DF2": [9.7, 11.4, 12.5], "optB88-vdW": [5.3, 7.8, 9.5], "HSE06-D3(BJ)": [6.2, 8.5, 10.0], "spread": [4.4, 3.6, 3.0]}}, "log10_share_of_sites_taken_if_it_did_not_react": {"r²SCAN+rVV10": [-3.7, -5.8, -7.1], "rev-vdW-DF2": [-5.6, -7.3, -8.4], "optB88-vdW": [-1.2, -3.7, -5.4], "HSE06-D3(BJ)": [-2.0, -4.4, -5.9], "spread": [4.4, 3.6, 3.0]}}, "reactions": [{"equation": "O–H* + Ru(EtCp)₂ → O–Ru(EtCp)* + EtCpH", "vibrations": "estimated", "over_its_transition_state_from_the_bound_molecule": {"log10_prefactor_per_second_at_250_C": 13.0, "arrhenius_activation_energy_eV_at_250_C": {"r²SCAN+rVV10": 2.2, "rev-vdW-DF2": 2.18, "optB88-vdW": 2.07, "HSE06-D3(BJ)": 2.55}, "log10_rate_constant_per_second": {"r²SCAN+rVV10": [-13.1, -8.1, -4.7], "rev-vdW-DF2": [-12.9, -8.0, -4.6], "optB88-vdW": [-11.6, -6.9, -3.7], "HSE06-D3(BJ)": [-17.3, -11.5, -7.6], "spread": [5.7, 4.6, 3.9]}}, "log10_reverse_rate_constant_per_second": {"r²SCAN+rVV10": [5.8, 7.3, 8.2], "rev-vdW-DF2": [5.7, 7.1, 8.1], "optB88-vdW": [5.4, 6.9, 7.9], "HSE06-D3(BJ)": [6.5, 7.7, 8.6], "spread": [1.1, 0.8, 0.7]}, "desorption_of_its_by_product": {"log10_prefactor_per_second_at_250_C": 18.4, "arrhenius_activation_energy_eV_at_250_C": {"r²SCAN+rVV10": 0.79, "rev-vdW-DF2": 0.75, "optB88-vdW": 0.96, "HSE06-D3(BJ)": 0.66}, "log10_rate_constant_per_second": {"r²SCAN+rVV10": [9.0, 10.8, 12.0], "rev-vdW-DF2": [9.4, 11.2, 12.3], "optB88-vdW": [7.0, 9.2, 10.7], "HSE06-D3(BJ)": [10.5, 12.0, 13.0], "spread": [3.5, 2.8, 2.3]}}, "log10_chance_that_a_colliding_molecule_reacts_before_it_leaves": {"r²SCAN+rVV10": [-21.0, -18.0, -15.9], "rev-vdW-DF2": [-22.7, -19.4, -17.1], "optB88-vdW": [-16.9, -14.7, -13.1], "HSE06-D3(BJ)": [-23.5, -20.0, -17.6], "spread": [6.6, 5.3, 4.5]}, "log10_rate_per_site_per_second_if_it_were_the_only_reaction": {"r²SCAN+rVV10": [-16.8, -13.9, -11.8], "rev-vdW-DF2": [-18.5, -15.2, -13.0], "optB88-vdW": [-12.8, -10.6, -9.0], "HSE06-D3(BJ)": [-19.3, -15.9, -13.5], "spread": [6.5, 5.3, 4.5]}}, {"equation": "[C₅H₅N]H* + Ru(EtCp)₂ → [C₅H₅N]Ru(EtCp)* + EtCpH, where the inhibitor's group is in square brackets", "vibrations": "estimated", "over_its_transition_state_from_the_bound_molecule": {"log10_prefactor_per_second_at_250_C": 13.0, "log10_rate_constant_per_second": {"r²SCAN+rVV10": [-16.6, -11.0, -7.1], "rev-vdW-DF2": [-16.1, -10.6, -6.8], "optB88-vdW": [-16.0, -10.5, -6.7], "HSE06-D3(BJ)": [-20.5, -14.1, -9.8], "spread": [4.5, 3.6, 3.1]}}, "log10_rate_per_site_per_second_if_it_were_the_only_reaction": {"r²SCAN+rVV10": [-20.3, -16.7, -14.2], "rev-vdW-DF2": [-21.7, -17.8, -15.2], "optB88-vdW": [-17.2, -14.2, -12.1], "HSE06-D3(BJ)": [-22.5, -18.5, -15.7], "spread": [5.3, 4.3, 3.6]}}]}}, "on_the_layer_with_one_molecule_missing": {"the_layer_alone": {"room_above_the_roomiest_site_Å": 5.8, "gap_eV": {"r²SCAN+rVV10": 3.21, "HSE06-D3(BJ)": 4.38}, "band_edges_from_the_vacuum_eV": {"r²SCAN+rVV10": {"highest_filled": -7.33, "lowest_empty": -4.12}, "HSE06-D3(BJ)": {"highest_filled": -8.06, "lowest_empty": -3.68}}, "dipole_e_Å": 0.69}, "binding": {"value": {"quantity": "adsorption energy of the whole precursor, which is negative where it binds", "eV": {"r²SCAN+rVV10": -1.0, "HSE06-D3(BJ)": -1.13, "optB88-vdW": -1.14, "rev-vdW-DF2": -0.81}, "agreement": "The slab's 4 methods with dispersion agree on the sign, and span 0.33 eV, or 33% of r²SCAN+rVV10's value."}, "held_by": "no bond or hydrogen bond, going by distances", "shortest_distances_Å": {"its C to the face's Ti": 3.22}, "height_of_its_Ru_above_the_undisturbed_layer's_highest_heavy_atom_Å": 2.3, "bader_charge_of_the_bound_molecule_e": 0.05}, "reactions": [{"sort": "exchange of its EtCp with the face's O–H", "equation": "O–H* + Ru(EtCp)₂ → O–Ru(EtCp)* + EtCpH", "outcome": "DFT converged a saddle, which in the learned potential leads from the whole precursor to the products. On the way in between the inhibitors, the potential found no hump that lay above both its own top of the reaction and a level 1.1 eV under the gas.", "values": [{"quantity": "energy of the saddle, from the layer and the gas apart", "eV": {"r²SCAN+rVV10": 0.84, "HSE06-D3(BJ)": 0.9, "optB88-vdW": 0.56, "rev-vdW-DF2": 1.01}, "agreement": "The slab's 4 methods with dispersion agree on the sign, and span 0.45 eV, or 54% of r²SCAN+rVV10's value."}, {"quantity": "barrier, from the bound precursor to the saddle", "eV": {"r²SCAN+rVV10": 1.84, "HSE06-D3(BJ)": 2.03, "optB88-vdW": 1.69, "rev-vdW-DF2": 1.81}, "agreement": "The slab's 4 methods with dispersion span 0.34 eV, or 18% of r²SCAN+rVV10's value."}, {"quantity": "that top less the same reaction's on the clean face, each from its own reactants apart, in its own cell and at its own best site, which needn't be the same one", "eV": {"r²SCAN+rVV10": 0.44, "HSE06-D3(BJ)": 0.56, "optB88-vdW": 0.53, "rev-vdW-DF2": 0.55}, "agreement": "The slab's 4 methods with dispersion agree on the sign, and span 0.12 eV, or 27% of r²SCAN+rVV10's value."}, {"quantity": "reaction energy with all the products on the surface, from the layer and the gas apart", "eV": {"r²SCAN+rVV10": 0.14, "HSE06-D3(BJ)": 0.19, "optB88-vdW": -0.22, "rev-vdW-DF2": 0.31}, "agreement": "The slab's 4 methods with dispersion disagree on the sign, and span 0.53 eV, or 379% of r²SCAN+rVV10's value."}, {"quantity": "reaction energy with its last product in the gas, from the layer and the gas apart", "eV": {"r²SCAN+rVV10": 1.11, "HSE06-D3(BJ)": 1.15, "optB88-vdW": 0.88, "rev-vdW-DF2": 1.15}, "agreement": "The slab's 4 methods with dispersion agree on the sign, and span 0.27 eV, or 24% of r²SCAN+rVV10's value."}], "states": [{"state": "the reaction's top", "energy_eV": 0.84, "lengths_Å": {"H115–C130": 1.36, "Ru129–O114": 2.14, "O114–H115": 1.29, "Ru129–O71": 2.17, "Ru129–C130": 3.51, "Ru129–C131": 2.89, "Ru129–C134": 2.45, "Ru129–C135": 3.11, "Ru129–C136": 3.7}, "height_of_its_Ru_above_the_undisturbed_layer's_highest_heavy_atom_Å": 0.8, "bonded_neighbours_Å": {"O71": "Ti43 1.77, Ti100 2.01, Ru129 2.17", "O114": "Ti100 1.80, Ru129 2.14", "H115": "C130 1.36", "Ru129": "C147 2.12, C146 2.13, C152 2.13, C150 2.13, C151 2.14, C134 2.45, O114 2.14, O71 2.17", "C130": "H137 1.08, H115 1.36, C131 1.43, C136 1.46"}, "bader_charges_e": {"O71": -1.15, "O114": -1.08, "H115": 0.41, "Ru129": 0.86, "C130": -0.18}, "gap_eV": {"r²SCAN+rVV10": 0.75, "HSE06-D3(BJ)": 1.69}, "dipole_e_Å": 1.06}, {"state": "the products on the surface", "energy_eV": 0.14, "lengths_Å": {"H115–C130": 1.1, "Ru129–O114": 2.13, "O114–H115": 2.98, "Ru129–O71": 2.21, "Ru129–C130": 3.27, "Ru129–C131": 2.26, "Ru129–C134": 2.2, "Ru129–C135": 3.08, "Ru129–C136": 3.57}, "height_of_its_Ru_above_the_undisturbed_layer's_highest_heavy_atom_Å": 0.9, "bonded_neighbours_Å": {"O71": "Ti43 1.78, Ti100 2.01, Ru129 2.21", "O114": "Ti100 1.72, Ru129 2.13", "H115": "C130 1.10", "Ru129": "C147 2.12, C146 2.13, C134 2.20, C152 2.20, C150 2.21, C131 2.26, C151 2.26, O114 2.13, O71 2.21", "C130": "H115 1.10, H137 1.10, C136 1.49, C131 1.52"}, "bader_charges_e": {"O71": -1.15, "O114": -1.02, "H115": 0.01, "Ru129": 0.94, "C130": -0.01}, "gap_eV": {"r²SCAN+rVV10": 1.11, "HSE06-D3(BJ)": 2.16}, "dipole_e_Å": 1.14}, {"state": "the surface without what leaves", "energy_eV": 1.11, "lengths_Å": {"Ru129–O114": 2.03, "Ru129–O71": 2.06}, "height_of_its_Ru_above_the_undisturbed_layer's_highest_heavy_atom_Å": 0.4, "bonded_neighbours_Å": {"O71": "Ti43 1.81, Ti100 1.99, Ru129 2.06", "O114": "Ti100 1.75, Ru129 2.03", "Ru129": "O114 2.03, O71 2.06, C147 2.09, C150 2.13, C151 2.13, C146 2.14, C152 2.16"}, "bader_charges_e": {"O71": -1.16, "O114": -1.05, "Ru129": 0.83}, "gap_eV": {"r²SCAN+rVV10": 1.06, "HSE06-D3(BJ)": 2.15}, "dipole_e_Å": 1.01}], "positions_Å": {"the reaction's top": "Ti43 -2.94 6.42 14.41; O71 -1.70 6.89 15.58; Ti100 -0.15 8.16 15.42; O114 -0.29 8.50 17.18; H115 0.72 7.92 17.73; Ru129 -1.92 7.22 17.71; C130 1.56 6.91 18.08; C131 0.55 6.27 18.86; C132 0.46 6.36 20.35; C133 0.71 7.76 20.90; C134 -0.23 5.47 18.01; C135 0.43 5.44 16.73; C136 1.53 6.27 16.77; H137 2.45 7.36 18.49; H138 -0.50 5.97 20.69; H139 1.22 5.68 20.76; H140 1.72 8.09 20.68; H141 0.57 7.79 21.98; H142 0.03 8.48 20.45; H143 -0.95 4.73 18.34; H144 0.10 4.87 15.87; H145 2.22 6.46 15.96; C146 -2.62 7.43 19.71; C147 -2.94 8.60 18.96; C148 -2.48 9.99 19.26; C149 -3.63 10.89 19.72; C150 -3.81 8.20 17.88; C151 -4.00 6.78 17.97; C152 -3.26 6.31 19.09; H153 -2.03 7.42 20.61; H154 -1.72 9.95 20.04; H155 -2.00 10.41 18.38; H156 -4.10 10.50 20.63; H157 -4.41 10.95 18.95; H158 -3.28 11.90 19.92; H159 -4.29 8.84 17.16; H160 -4.58 6.18 17.29; H161 -3.20 5.28 19.41"}}, {"sort": "an attack at the inhibitor's own N–H", "equation": "[C₅H₅N]H* + Ru(EtCp)₂ → [C₅H₅N]Ru(EtCp)* + EtCpH", "outcome": "DFT converged a saddle, which in the learned potential leads from the whole precursor to the products. On the way in between the inhibitors, the potential found no hump that lay above both its own top of the reaction and a level 1.1 eV under the gas.", "values": [{"quantity": "energy of the saddle, from the layer and the gas apart", "eV": {"r²SCAN+rVV10": 1.07, "HSE06-D3(BJ)": 1.16, "optB88-vdW": 0.86, "rev-vdW-DF2": 1.22}, "agreement": "The slab's 4 methods with dispersion agree on the sign, and span 0.36 eV, or 34% of r²SCAN+rVV10's value."}, {"quantity": "barrier, from the bound precursor to the saddle", "eV": {"r²SCAN+rVV10": 2.07, "HSE06-D3(BJ)": 2.29, "optB88-vdW": 2.0, "rev-vdW-DF2": 2.03}, "agreement": "The slab's 4 methods with dispersion span 0.29 eV, or 14% of r²SCAN+rVV10's value."}, {"quantity": "reaction energy with all the products on the surface, from the layer and the gas apart", "eV": {"r²SCAN+rVV10": 0.19, "HSE06-D3(BJ)": 0.31, "optB88-vdW": -0.04, "rev-vdW-DF2": 0.27}, "agreement": "The slab's 4 methods with dispersion disagree on the sign, and span 0.35 eV, or 184% of r²SCAN+rVV10's value."}, {"quantity": "reaction energy with its last product in the gas, from the layer and the gas apart", "eV": {"r²SCAN+rVV10": 0.72, "HSE06-D3(BJ)": 0.86, "optB88-vdW": 0.61, "rev-vdW-DF2": 0.91}, "agreement": "The slab's 4 methods with dispersion agree on the sign, and span 0.30 eV, or 42% of r²SCAN+rVV10's value."}], "states": [{"state": "the reaction's top", "energy_eV": 1.07, "lengths_Å": {"H117–C130": 1.09, "Ru129–N121": 3.12, "N121–H117": 2.45, "Ru129–C130": 2.53, "Ru129–C131": 2.26, "Ru129–C134": 2.2, "Ru129–C135": 2.18, "Ru129–C136": 2.2}, "height_of_its_Ru_above_the_undisturbed_layer's_highest_heavy_atom_Å": 3.0, "bonded_neighbours_Å": {"H117": "C130 1.09", "N121": "C120 1.34, C122 1.34", "Ru129": "10 C at 2.11 to 2.53", "C130": "H117 1.09, H137 1.11, C136 1.50, C131 1.51, Ru129 2.53"}, "bader_charges_e": {"H117": 0.05, "N121": -1.28, "Ru129": 0.73, "C130": -0.04}, "gap_eV": {"r²SCAN+rVV10": 2.23, "HSE06-D3(BJ)": 3.27}, "dipole_e_Å": 1.69}, {"state": "the products on the surface", "energy_eV": 0.19, "lengths_Å": {"H117–C130": 1.09, "Ru129–N121": 2.12, "N121–H117": 2.43, "Ru129–C130": 2.81, "Ru129–C131": 2.38, "Ru129–C134": 2.2, "Ru129–C135": 2.14, "Ru129–C136": 2.21}, "height_of_its_Ru_above_the_undisturbed_layer's_highest_heavy_atom_Å": 2.1, "bonded_neighbours_Å": {"H117": "C130 1.09", "N121": "C120 1.34, C122 1.35, Ru129 2.12", "Ru129": "N121 2.12, 9 C at 2.14 to 2.38", "C130": "H117 1.09, H137 1.10, C136 1.51, C131 1.52"}, "bader_charges_e": {"H117": 0.05, "N121": -1.28, "Ru129": 0.83, "C130": 0.05}, "gap_eV": {"r²SCAN+rVV10": 1.94, "HSE06-D3(BJ)": 2.96}, "dipole_e_Å": 1.73}, {"state": "the surface without what leaves", "energy_eV": 0.72, "lengths_Å": {"Ru129–N121": 2.15}, "height_of_its_Ru_above_the_undisturbed_layer's_highest_heavy_atom_Å": 0.3, "bonded_neighbours_Å": {"N121": "C120 1.34, C122 1.35, Ru129 2.15", "Ru129": "C150 2.13, C151 2.14, C147 2.15, C146 2.15, C152 2.18, N121 2.15, O81 2.16, O24 2.18"}, "bader_charges_e": {"N121": -1.28, "Ru129": 0.9}, "gap_eV": {"r²SCAN+rVV10": 1.18, "HSE06-D3(BJ)": 2.23}, "dipole_e_Å": 0.93}]}], "not_searched": ["The clean face's reaction Ru(EtCp)₂ → Ru(EtCp)* + EtCp* wasn't searched here."], "rates": {"celsius": [150, 250, 350], "gas_pressure_Pa": 10, "log10_collisions_with_a_site_per_second": [4.2, 4.1, 4.1], "the_whole_molecule": {"vibrations": "estimated", "entropy_of_adsorption_J_per_mol_K_at_250_C_and_1_bar": -198, "desorption": {"log10_prefactor_per_second_at_250_C": 18.2, "arrhenius_activation_energy_eV_at_250_C": {"r²SCAN+rVV10": 0.88, "rev-vdW-DF2": 0.7, "optB88-vdW": 1.02, "HSE06-D3(BJ)": 1.02}, "log10_rate_constant_per_second": {"r²SCAN+rVV10": [7.7, 9.7, 11.1], "rev-vdW-DF2": [9.9, 11.5, 12.6], "optB88-vdW": [6.0, 8.4, 9.9], "HSE06-D3(BJ)": [6.1, 8.4, 10.0], "spread": [3.9, 3.1, 2.7]}}, "log10_share_of_sites_taken_if_it_did_not_react": {"r²SCAN+rVV10": [-3.5, -5.6, -7.0], "rev-vdW-DF2": [-5.8, -7.4, -8.5], "optB88-vdW": [-1.8, -4.2, -5.8], "HSE06-D3(BJ)": [-1.9, -4.3, -5.9], "spread": [4.0, 3.2, 2.7]}}, "reactions": [{"equation": "O–H* + Ru(EtCp)₂ → O–Ru(EtCp)* + EtCpH", "vibrations": "calculated and estimated", "over_its_transition_state_from_the_bound_molecule": {"log10_prefactor_per_second_at_250_C": 13.0, "arrhenius_activation_energy_eV_at_250_C": {"r²SCAN+rVV10": 1.72, "rev-vdW-DF2": 1.69, "optB88-vdW": 1.57, "HSE06-D3(BJ)": 1.91}, "log10_rate_constant_per_second": {"r²SCAN+rVV10": [-7.5, -3.6, -0.9], "rev-vdW-DF2": [-7.2, -3.3, -0.7], "optB88-vdW": [-5.7, -2.2, 0.3], "HSE06-D3(BJ)": [-9.7, -5.4, -2.4], "spread": [4.0, 3.2, 2.7]}}, "log10_reverse_rate_constant_per_second": {"r²SCAN+rVV10": [6.3, 7.6, 8.5], "rev-vdW-DF2": [6.4, 7.7, 8.6], "optB88-vdW": [5.5, 7.0, 8.0], "HSE06-D3(BJ)": [6.3, 7.7, 8.6], "spread": [0.9, 0.7, 0.6]}, "desorption_of_its_by_product": {"log10_prefactor_per_second_at_250_C": 18.9, "arrhenius_activation_energy_eV_at_250_C": {"r²SCAN+rVV10": 0.85, "rev-vdW-DF2": 0.72, "optB88-vdW": 0.98, "HSE06-D3(BJ)": 0.84}, "log10_rate_constant_per_second": {"r²SCAN+rVV10": [8.6, 10.6, 11.9], "rev-vdW-DF2": [10.2, 11.9, 13.0], "optB88-vdW": [7.1, 9.4, 10.9], "HSE06-D3(BJ)": [8.9, 10.8, 12.1], "spread": [3.1, 2.5, 2.1]}}, "log10_chance_that_a_colliding_molecule_reacts_before_it_leaves": {"r²SCAN+rVV10": [-15.2, -13.3, -12.0], "rev-vdW-DF2": [-17.1, -14.9, -13.3], "optB88-vdW": [-11.8, -10.5, -9.7], "HSE06-D3(BJ)": [-15.8, -13.8, -12.4], "spread": [5.3, 4.4, 3.6]}, "log10_rate_per_site_per_second_if_it_were_the_only_reaction": {"r²SCAN+rVV10": [-11.0, -9.2, -7.9], "rev-vdW-DF2": [-12.9, -10.7, -9.2], "optB88-vdW": [-7.6, -6.4, -5.6], "HSE06-D3(BJ)": [-11.6, -9.7, -8.3], "spread": [5.3, 4.3, 3.6]}}, {"equation": "[C₅H₅N]H* + Ru(EtCp)₂ → [C₅H₅N]Ru(EtCp)* + EtCpH, where the inhibitor's group is in square brackets", "vibrations": "estimated", "over_its_transition_state_from_the_bound_molecule": {"log10_prefactor_per_second_at_250_C": 12.8, "log10_rate_constant_per_second": {"r²SCAN+rVV10": [-11.4, -6.8, -3.7], "rev-vdW-DF2": [-11.0, -6.4, -3.3], "optB88-vdW": [-10.6, -6.2, -3.1], "HSE06-D3(BJ)": [-14.1, -8.9, -5.5], "spread": [3.5, 2.7, 2.4]}}, "log10_rate_per_site_per_second_if_it_were_the_only_reaction": {"r²SCAN+rVV10": [-15.0, -12.4, -10.7], "rev-vdW-DF2": [-16.7, -13.8, -11.8], "optB88-vdW": [-12.5, -10.4, -9.0], "HSE06-D3(BJ)": [-16.0, -13.3, -11.4], "spread": [4.2, 3.4, 2.8]}}]}}, "notes_on_the_results": {"doubts": ["This is one patch of 1.5 nm² of one glass, whose sites differ from each other and from other patches'. It has a hollow about 5 Å deep. In r²SCAN+rVV10 its three water molecules gain 1.35, 1.05 and 0.44 eV in turn, so the last is too weakly bound to stay even in moist air, and the second would probably desorb in a hot, dry reactor."]}, "run_times": ["annealing of the layer with the learned potential PET-MAD and D3(BJ), 2 runs (128 to 139 atoms): 236 to 854 s each on 16 vCPUs (AMD EPYC).", "search for the precursor's poses on the layer with the learned potential PET-MAD and D3(BJ), 2 runs (161 to 172 atoms): 871 to 980 s each on 16 vCPUs (AMD EPYC, Intel Xeon).", "search for the precursor's reaction in the layer with the learned potential PET-MAD and D3(BJ), 4 runs (161 to 172 atoms): 2,656 to 3,156 s each on 16 vCPUs (AMD EPYC, Intel Xeon).", "r²SCAN+rVV10 relaxation of a molecule in the DFT code, with the learned potential PET-MAD choosing the steps, 2 runs (33 atoms): 48 to 336 s each on 16 vCPUs (AMD EPYC).", "r²SCAN+rVV10 single point of a molecule in the DFT code, with a search for lower electronic states (33 atoms): 36 s on 16 vCPUs (AMD EPYC).", "r²SCAN+rVV10 relaxation, with the learned potential PET-MAD choosing the steps, 20 runs (128 to 172 atoms): 42 to 610 s each on 16 vCPUs (AMD EPYC, Intel Xeon).", "anneals by molecular dynamics, and relaxations with a learned potential, and not DFT, 6 runs (161 to 172 atoms): 129 to 230 s each on one shared H100.", "r²SCAN+rVV10 single point, with a search for lower electronic states, 16 runs (128 to 172 atoms): 192 to 2,896 s each on 16 vCPUs (AMD EPYC, Intel Xeon).", "r²SCAN+rVV10 search for a saddle in the DFT code, with the learned potential PET-MAD choosing the steps, 5 runs (161 to 172 atoms): 150 to 874 s each on 16 vCPUs (AMD EPYC, Intel Xeon).", "r²SCAN+rVV10 relaxation of a molecule in the DFT code, with the learned potential PET-MAD choosing the steps (17 atoms): 26 s on 8 vCPUs (AMD EPYC).", "r²SCAN+rVV10 single point of a molecule in the DFT code, with a search for lower electronic states (17 atoms): 52 s on 8 vCPUs (AMD EPYC).", "rev-vdW-DF2 single point, with a search for lower electronic states, 2 runs (128 to 139 atoms): 59 to 109 s each on 16 vCPUs (AMD EPYC, Intel Xeon).", "optB88-vdW single point, with a search for lower electronic states, 2 runs (128 to 139 atoms): 149 to 259 s each on 16 vCPUs (Intel Xeon).", "HSE06-D3(BJ) single point, with a search for lower electronic states (139 atoms): 1,685 s on 16 vCPUs (Intel Xeon).", "rev-vdW-DF2 single point of a molecule in the DFT code, with a search for lower electronic states (33 atoms): 32 s on 16 vCPUs (AMD EPYC).", "optB88-vdW single point of a molecule in the DFT code, with a search for lower electronic states (33 atoms): 22 s on 16 vCPUs (AMD EPYC).", "HSE06-D3(BJ) single point of a molecule in the DFT code, with a search for lower electronic states (33 atoms): 10 s on one H200.", "rev-vdW-DF2 single point of a molecule in the DFT code, with a search for lower electronic states (17 atoms): 24 s on 8 vCPUs (AMD EPYC).", "optB88-vdW single point of a molecule in the DFT code, with a search for lower electronic states (17 atoms): 18 s on 8 vCPUs (AMD EPYC).", "HSE06-D3(BJ) single point of a molecule in the DFT code, with a search for lower electronic states (17 atoms): 34 s on 8 vCPUs (AMD EPYC).", "rev-vdW-DF2 single points on 7 structures in the DFT code, with a search for lower electronic states, 2 runs (161 to 172 atoms): 769 to 832 s each on 16 vCPUs (Intel Xeon).", "optB88-vdW single points on 7 structures in the DFT code, with a search for lower electronic states, 2 runs (161 to 172 atoms): 433 to 437 s each on 16 vCPUs (AMD EPYC).", "HSE06-D3(BJ) single points on 7 structures in the DFT code, with a search for lower electronic states, 2 runs (161 to 172 atoms): 181 to 189 s each on one H100.", "HSE06-D3(BJ) single point, with a search for lower electronic states (128 atoms): 23 s on one H100.", "r²SCAN+rVV10 force constants by finite differences in the DFT code, 5 runs (33 to 161 atoms): 1,749 to 2,215 s each on 16 vCPUs (AMD EPYC, Intel Xeon)."]}